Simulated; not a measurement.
{"material": "C2/c Nb₂O₅(100) on Fm-3m Al(111)", "what": "A dielectric film's permittivity, and the inverse capacitance of its ideal interface, calculated in r²SCAN+rVV10", "check_against_measurements": "The interface capacitance from this method failed its check against measurements, so it is only an ideal, abrupt interface's and shouldn't be taken for a real device's. On six measured capacitors it did worse than guessing, being about 60 m²/F too low for two of amorphous Al₂O₃, for which sapphire stood in, and from 7 too low to 9 too high for the others. The permittivities were far better than guessing, but also missed the bars that were set beforehand: the static one through a few crystals with soft modes, and the electronic one narrowly.", "cell": {"method": "Both lattices are from r²SCAN+rVV10 in VASP, and the electrode is strained to fit the film. This is the pair's smallest fit, whose faces needn't be those that would grow. The learned potential PET-MAD, with D3's dispersion, relaxed 32 placings and chose the endings and how the two lie. r²SCAN+rVV10 in our DFT code then relaxed the stack to 0.01 eV/Å, within any symmetry that it nearly had, and with the electrode's last 3 Å held where that potential left it. The DFT runs have no spin. It wasn't searched for unstable modes, and nothing tests whether the two would react.", "film": {"bulk_lattice_lengths_A": [12.77, 4.868, 5.545], "atoms": 56, "thickness_between_outer_atoms_A": 23.8, "plane_at_the_interface_before_relaxing": "2 O"}, "electrode": {"bulk_lattice_lengths_A": [3.978, 3.978, 3.978], "atoms": 20, "thickness_between_outer_atoms_A": 9.6, "plane_at_the_interface_before_relaxing": "4 Al", "strain_in_the_plane": "−0.1% and −1.4%"}, "shortest_distance_across": "1.83 Å, from the electrode's Al to the film's O"}, "with_frozen_ions": {"method": "r²SCAN+rVV10, with electrons and then holes drawn in by a charged sheet over the film. The ions are frozen.", "program": "our DFT code", "no_value": "The gate changed the filling of the film's own levels by more than our limit, which is 2% of the added carriers, with both electrons and holes. That says nothing of a real stack's leakage, since this functional's gaps are too narrow and the levels may belong to the film's cut faces."}, "bulk_crystal": {"method": "The dielectric response of the film's bulk crystal in r²SCAN+rVV10, along the film's normal, at 0 K and in a fixed cell", "program": "our DFT code", "known_error": "Against measurements, the electronic value was 5% too high on average (41 crystals). The static one was a median of 5% off (43), but up to 60% too high where a mode is soft, and over three times too high in rutile.", "pressure_at_this_lattice_GPa": 0.1, "static_permittivity": 39.3, "electronic_permittivity": 5.78}, "structure": {"about": "As relaxed above. The first 56 atoms are the film's.", "cell_in_the_plane_A": [[4.868, 0.0], [0.0, 5.545]], "symbols": "O O Nb Nb O O O O O O Nb Nb O O O O Nb Nb O O O O O O Nb Nb O O O O Nb Nb O O O O O O Nb Nb O O O O Nb Nb O O O O O O Nb Nb O O Al Al Al Al Al Al Al Al Al Al Al Al Al Al Al Al Al Al Al Al", "positions_A": "2.59 3.46 41.23; 2.25 0.68 41.23; 3.51 1.82 40.43; 1.34 4.60 40.44; 4.74 0.42 40.41; 0.10 3.19 40.41; 1.93 4.71 38.64; 2.92 1.94 38.64; 0.27 1.08 37.31; 4.58 3.85 37.31; 1.24 5.16 36.91; 3.60 2.38 36.91; 2.08 3.28 36.10; 2.77 0.51 36.10; 0.34 4.99 35.01; 4.51 2.22 35.01; 1.17 3.11 34.19; 3.68 0.34 34.19; 2.15 1.65 33.81; 2.70 4.43 33.81; 4.37 0.81 32.47; 0.48 3.58 32.47; 2.70 2.74 31.13; 2.15 5.51 31.13; 3.68 1.28 30.75; 1.17 4.05 30.75; 4.51 4.94 29.93; 0.34 2.17 29.93; 2.78 1.11 28.84; 2.07 3.89 28.84; 3.60 4.78 28.03; 1.25 2.00 28.03; 4.58 3.32 27.64; 0.27 0.55 27.64; 1.94 2.47 26.29; 2.91 5.24 26.29; 0.26 4.40 24.95; 4.58 1.63 24.95; 1.24 2.92 24.58; 3.61 0.15 24.58; 2.07 1.05 23.73; 2.77 3.82 23.74; 0.33 2.77 22.65; 4.52 0.00 22.65; 1.18 0.90 21.87; 3.67 3.68 21.88; 2.17 5.01 21.42; 2.67 2.23 21.42; 4.42 4.08 20.09; 0.43 1.31 20.08; 2.53 0.19 18.49; 2.33 2.96 18.48; 3.72 4.25 18.40; 1.15 1.48 18.38; 4.79 2.79 17.40; 0.06 0.01 17.40; 4.10 4.17 6.00; 2.48 4.18 8.33; 3.30 0.03 10.67; 4.14 4.19 13.01; 2.45 4.19 15.20; 4.10 1.40 6.00; 2.48 1.41 8.33; 3.30 2.80 10.67; 4.14 1.41 13.03; 2.44 1.42 15.22; 1.66 0.01 6.00; 0.05 0.02 8.33; 0.86 1.41 10.64; 1.68 0.03 12.95; 0.05 0.03 15.57; 1.66 2.79 6.00; 0.05 2.79 8.33; 0.87 4.18 10.62; 1.68 2.80 12.95; 0.02 2.80 15.57"}, "run_times": ["structure search with the learned potential PET-MAD and D3 (76 atoms): 156 s on 16 vCPUs (AMD EPYC).", "r²SCAN+rVV10 relaxation of the stack in our DFT code (76 atoms): 591 s on 16 vCPUs (AMD EPYC).", "r²SCAN+rVV10 gating of the stack with frozen ions in our DFT code, 2 runs (76 atoms): 282 to 332 s each on 16 vCPUs (AMD EPYC).", "r²SCAN+rVV10 dielectric response of the bulk crystal in our DFT code (14 atoms): 146 s on 16 vCPUs (AMD EPYC)."]}